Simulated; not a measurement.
{"formula": "ZrNi4Ir", "space_group": "F-43m", "property": "orbital make-up of the electronic states", "method": {"name": "r²SCAN, with Löwdin's projections of the states", "program": "our DFT code", "known_error": "In our tests on 61 crystals, our DFT code and VASP agreed within 0.05 eV on a centre and 1 point on a share nine times in ten, but another choice of orbitals often changes a share by 10 to 60% of itself, and typically moves a centre by 0.1 eV, or by 0.3 for an early metal's d and 0.7 for a metal's p."}, "notes": ["Our DFT code projects the states on free atoms' orbitals, made orthogonal by Löwdin's method, and our own script averages over energy, so counts and shares are approximate.", "A shell's centre is the mean energy of the middle 80% of its filled states, over all its element's atoms, and its marks are the means around their 10% and 90% points. Its count includes its share of the bonds, so a formally empty shell has one too.", "Energies are from the Fermi level, and states are counted down to −12 eV, or −17 for Zr 4d. A shell may have gaps between its marks, so its centre is a mean and needn't be a level. Weight in a distant band can pull a mark far out, and the centre too.", "Densities of states are of both spins, and are converged to about 5%, except beside narrow peaks and in dips. Those at the Fermi level are averaged over about 0.1 eV, so beside a steep edge they take in its tail.", "The rest of the states lies in shells that aren't named, such as most elements' outer s, or in no orbital, as between the atoms. Most metals' empty p shells aren't projected on, so their neighbours' counts and shares take in part of that weight.", "These states are calculated without spin–orbit coupling, which would split Ir 5d."], "caution": "The crystal's structure or ground state is in some doubt; see the notes after the results.", "values": {"filled_shells": {"Zr 4d": {"electrons_per_atom": 3.2, "centre_eV": -2.86, "lower_mark_eV": -5.3, "upper_mark_eV": -0.6}, "Ni 3d": {"electrons_per_atom": 8.8, "centre_eV": -2.04, "lower_mark_eV": -3.9, "upper_mark_eV": -0.5}, "Ir 5d": {"electrons_per_atom": 8.1, "centre_eV": -2.71, "lower_mark_eV": -4.7, "upper_mark_eV": -0.5}}, "states_at_the_fermi_level_per_eV_per_atom": 0.69, "mean_states_per_eV_per_atom_in_ranges_from_the_fermi_level": {"−1.5 to 0 eV": 1.98, "−0.3 to 0 eV": 1.14, "0 to 0.3 eV": 0.54, "0 to 1.5 eV": 0.57}, "shares_at_the_fermi_level_percent": {"Ni 3d": 61, "Ir 5d": 20, "Zr 4d": 8, "the rest": 11}, "states_at_the_fermi_level_per_eV_per_atom_of_its_element": {"Zr 4d": 0.33, "Ni 3d": 0.63, "Ir 5d": 0.83}}, "structure": {"cell": {"a": 6.707}, "sites": [["Zr", "4a", 0, 0, 0], ["Ni", "16e", 0.6233, 0.6233, 0.6233], ["Ir", "4c", 0.25, 0.25, 0.25]], "relaxed_in": "r²SCAN", "starting_structure": "a calculated one, made by putting other elements into a structure from the Materials Project or the Crystallography Open Database and relaxing it with the learned potential PET-OMat"}, "ground_state": {"method": "r²SCAN", "program": "our DFT code", "energy_above_hull_meV_per_atom": 0, "magnetic_order": "ferromagnetic"}, "notes_on_the_results": {"notes": ["Within 1.5 eV of the Fermi level the density of states, per eV and atom and averaged over about 0.1 eV, is highest (2.65) at −1.15 eV. It stays above half of that from −1.63 to −0.23 eV, which reaches beyond those 1.5 eV. Within 1.5 eV of the Fermi level it is lowest (0.41) at +1.40 eV.", "The remaining notes are on the crystal's structure and ground state.", "DFT often gives a metal weak moments that the real one lacks, so this one's may not be real."]}, "run_times": {"this_property": ["Our DFT code, r²SCAN single point with density of states (6 atoms, 9×9×9 k-mesh, 17×17×17 k-mesh for the density of states, spin-polarised): 70 s on 4 vCPUs (AMD EPYC)."]}}